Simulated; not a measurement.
{"formula": "CaSb2F8", "space_group": "C2/m", "property": "surface energy and band edges", "of": {"face": "(2 0 -1)", "termination": "F, with F at 1.07 Å beneath it as cut"}, "method": {"name": "r²SCAN+rVV10 on a slab, with HSE06 for the band edges that are marked so", "program": "dft", "known_error": "In our tests on ten faces, ionisation energies were on average 0.4 eV off in HSE06 and 0.8 in r²SCAN, and up to 1.1 and 1.7 too low (MgO), and seven faces' affinities 0.3 and 0.4 eV off on average, and up to 0.9 and 1.2; the surface energy is untested."}, "notes": ["The band edges are the crystal's own, and leave out the face's states in the gap.", "Layers, chains or molecules can stay where the learned potential left them, with forces under the limit, so the outer atoms' moves are unsure.", "The cut isn't flat, but goes round some atoms.", "The cut breaks 4.7 Sb–F (1.97 Å) bonds per nm², for the two new faces together.", "The slab is bare and stoichiometric. A learned potential (PET-OMat) chose its cut and starting positions, from which r²SCAN+rVV10 relaxed it, with its middle held. A reconstruction may have been missed.", "The values leave out spin–orbit coupling.", "The remaining notes are on the crystal's structure and ground state.", "The gap of a halide in r²SCAN+rVV10 is typically 25 to 35% too narrow, by our tests."], "caution": "Some of these results are doubtful; see the notes after them.", "structure": {"cell": {"a": 9.615, "b": 7.192, "c": 5.158, "beta": 106.9}, "sites": [["Ca", "2a", 0, 0, 0], ["Sb", "4i", 0.3389, 0, 0.6805], ["F", "4i", 0.1377, 0, 0.7041], ["F", "4i", 0.3891, 0, 0.0806], ["F", "8j", 0.1554, 0.2121, 0.2395]], "relaxed_in": "r²SCAN+rVV10", "starting_structure": "a calculated one from the Alexandria database", "slab": {"atoms": 55, "thickness_A": 20.0, "surface_cell": {"a": 6.94, "b": 6.94, "gamma": 117.6}}}, "values": {"surface_energy_J_per_m2": 0.38, "ionisation_energy_eV": 6.55, "electron_affinity_eV": 1.58, "ionisation_energy_hse06_eV": 6.99, "electron_affinity_hse06_eV": 1.16, "gap_at_face_eV": 4.87, "empty_surface_states_below_conduction_bottom_eV": 0.1, "tensile_surface_stress_averaged_over_directions_N_per_m": 0.9, "outer_atoms_move_out_from_slab_middle_A": {"F": -1.54}}, "ground_state": {"method": "r²SCAN+rVV10", "program": "dft", "energy_above_hull_meV_per_atom": 23, "magnetic_order": "none"}, "notes_on_the_results": {"notes": ["Relaxing forms new Sb–F bonds of 1.90 Å in place of severed ones.", "It moves F atoms by up to 2.4 Å, so the values are of a face that has rearranged, and may no longer end as it was cut.", "Another cut of this face gives 0.31 J/m²."]}, "run_times": {"this_property": ["The learned potential PET-OMat, first guess at the structure, which DFT may not use (11 atoms): 14 s on 4 vCPUs (AMD EPYC).", "The learned potential PET-OMat, screening and relaxations of candidate slabs, 3 runs (at most 128 atoms): from 90 s (1 face) to 10 min (13 faces) on 16 vCPUs (AMD EPYC), summing to 14 min.", "r²SCAN+rVV10 relaxation in a fixed cell (33 atoms, 9 k-points, cell with vacuum, 6 steps): 51 s on 4 vCPUs (Intel Xeon Platinum 8259CL).", "r²SCAN+rVV10 single point, 2 runs: 6 s (11 atoms, 80 k-points) and 20 s (33 atoms, 16 k-points, cell with vacuum) on 4 vCPUs.", "r²SCAN+rVV10 relaxation in a fixed cell, 9 runs (cell with vacuum): from 16 s (33 atoms, 9 k-points, 6 steps) to 35 s (55 atoms, 9 k-points, 9 steps) on 16 vCPUs, summing to 3.7 min.", "r²SCAN+rVV10 single point, 9 runs (cell with vacuum): from 8 s (33 atoms, 9 k-points) to 20 s (55 atoms, 16 k-points) on 16 vCPUs (AMD EPYC), summing to 2.0 min.", "r²SCAN+rVV10 single point, 7 runs: from 17 s (22 atoms, 6 k-points, cell with vacuum) to 59 s (33 atoms, 4 k-points, cell with vacuum) on 4 vCPUs, summing to 3.9 min.", "r²SCAN+rVV10 single point with band energies, 5 runs (cell with vacuum): from 26 s (55 atoms, 16 k-points, bands at 13 k-points) to 35 s (55 atoms, 9 k-points, bands at 13 k-points) on 16 vCPUs (AMD EPYC), summing to 2.6 min.", "r²SCAN+rVV10 single point with band energies, 2 runs (11 atoms, bands at 1 k-point): 7 s (36 k-points) and 7 s (45 k-points) on 4 vCPUs (AMD EPYC).", "HSE06 single point with band energies (11 atoms, 36 k-points, bands at 3 k-points): 15 s on 16 vCPUs (AMD EPYC).", "HSE06 single point, 5 runs (cell with vacuum): from 20 s (33 atoms, 4 k-points) to 32 s (22 atoms, 6 k-points) on 16 vCPUs (AMD EPYC), summing to 2.1 min.", "Together these used 7.0 vCPU-hours.", "These runs were for 5 cuts of its faces together."]}}